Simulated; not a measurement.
{"formula": "BaAu4Ga", "space_group": "C2/m", "property": "Mössbauer parameters", "of": {"nucleus": "197Au"}, "method": {"name": "r²SCAN", "program": "dft", "known_error": "Those of linear gold(I) were 11 to 38% too small, and those of square-planar gold(III) up to 1.9 mm/s off, most of all where the measured one is near zero."}, "notes": ["Spin–orbit coupling is left out, which can move the gradients at and beside Au. In our tests it moved some heavy elements' by next to nothing, and Bi's in Bi₂Se₃ by over half.", "The line was fitted to shifts from −1.47 to +2.45 mm/s, so one outside that range may be further off."], "values": {"sites": {"Au1": {"isomer_shift_mm_per_s": null, "quadrupole_splitting_mm_per_s": 1.88, "Vzz_1e21_V_per_m2": 17.5, "asymmetry": 0.27, "Vzz_axis": "at 52° to its shortest bond (to Ga)"}, "Au2": {"isomer_shift_mm_per_s": null, "quadrupole_splitting_mm_per_s": 1.36, "Vzz_1e21_V_per_m2": 12.2, "asymmetry": 0.56, "Vzz_axis": "at 87° to its shortest bond (to Ga)"}, "Au3": {"isomer_shift_mm_per_s": null, "quadrupole_splitting_mm_per_s": 2.29, "Vzz_1e21_V_per_m2": 20.7, "asymmetry": 0.49, "Vzz_axis": "at 64° to its shortest bond (to Ga)"}}}, "structure": {"cell": {"a": 10.578, "b": 7.329, "c": 7.382, "beta": 109.63}, "sites": [["Ba", "4i", 0.1732, 0, 0.7835], ["Au", "4g", 0, 0.2935, 0], ["Au", "4i", 0.1678, 0, 0.227], ["Au", "8j", 0.1126, 0.2959, 0.4264], ["Ga", "4i", 0.41, 0, 0.2486]], "relaxed_in": "r²SCAN", "starting_structure": "a calculated one from the Alexandria database"}, "ground_state": {"method": "r²SCAN", "program": "dft", "energy_above_hull_meV_per_atom": 60, "magnetic_order": "none"}, "notes_on_the_results": {"notes": ["The parameters are for atoms at rest. Velocities are for the γ ray of 77.3 keV. The splitting has the sign of eQVzz, for the ground level's tabulated quadrupole moment Q of +547 mb (Stone, IAEA, INDC(NDS)-0833, 2021). A site's number counts its element's sites in the structure's order.", "At Au1 the isomer shift comes out as +2.76 mm/s.", "At Au2 the isomer shift comes out as +2.35 mm/s.", "At Au3 the isomer shift comes out as +3.37 mm/s.", "By Löwdin's projections in the DFT code, Au1's d orbitals hold 9.71 electrons, and dxy + dx²−y² − (dxz + dyz)/2 − dz² is 0.00, with z along the axis of Vzz; Au2's d orbitals hold 9.70 electrons, and dxy + dx²−y² − (dxz + dyz)/2 − dz² is −0.02, with z along the axis of Vzz; Au3's d orbitals hold 9.69 electrons, and dxy + dx²−y² − (dxz + dyz)/2 − dz² is −0.03, with z along the axis of Vzz. These counts move charge from anions to cations, so they compare only between sites with like neighbours, and to about 0.03 electron. A positive imbalance makes Vzz more positive, but uneven p orbitals, which aren't counted, often outweigh it.", "The isomer shift is against a source in Pt, from the density at the nucleus by a straight line that is fitted to the measured shifts of 12 sites. It misses those by nearly a fifth of their range, so the shift isn't given as a value."]}, "run_times": {"this_property": ["r²SCAN single point with electric field gradients (12 atoms, 702 k-points): 70 s on 16 vCPUs (Intel Xeon).", "r²SCAN single point with electric field gradients on a coarser k-mesh as a check (12 atoms, 384 k-points): 43 s on 4 vCPUs (AMD EPYC).", "r²SCAN single point (12 atoms, 384 k-points): 22 s on 16 vCPUs (AMD EPYC).", "Together these used 27 vCPU-minutes."]}}